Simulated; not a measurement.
{"formula": "CuSb2S4", "space_group": "Fd-3m", "property": "relaxed structure and formation energy", "method": {"name": "r²SCAN", "program": "dft", "known_error": "On compounds other than oxides and halides in our tests, it missed measured formation enthalpies by 0.06 eV per atom and volumes by 1.6% on average. Its competing phases and elements may have used any of our builds. Put on one zero, their energies agreed within 0.13 meV per atom in nine of ten, but about one magnetic run in fifty ended in another state."}, "notes": ["A learned potential took the relaxation's first steps, and DFT finished it. No distortion of lower symmetry was looked for, except any that an order of spins or orbitals brings, so the crystal may be unstable against one.", "The values with spin–orbit coupling rest on a further run, with no atom moved. All the others leave it out.", "The hull is built from a list of measured and predicted phases of these elements, in the same method. Most of those were relaxed by a learned potential and then loosely by DFT, which in a few left the potential's cell as it was.", "In our tests the cohesive energies of 22 transition metals missed by 0.4 eV per atom on average, and a compound carries its elements' errors in proportion.", "The states at the Fermi level are averaged over about 0.1 eV.", "The formation energy is relative to fcc Cu, rhombohedral Sb and orthorhombic S₈.", "Our list of phases has no other structure of this formula, so none was compared."], "structure": {"origin_choice": 2, "cell": {"a": 10.76}, "sites": [["Cu", "8a", 0.125, 0.125, 0.125], ["Sb", "16d", 0.5, 0.5, 0.5], ["S", "32e", 0.2474, 0.2474, 0.2474]], "relaxed_in": "r²SCAN", "before_relaxation": {"source": "a calculated one from the Alexandria database", "space_group": "Fd-3m", "origin_choice": 2, "cell": {"a": 10.834}, "sites": [["Cu", "8a", 0.125, 0.125, 0.125], ["Sb", "16d", 0.5, 0.5, 0.5], ["S", "32e", 0.2476, 0.2476, 0.2476]]}}, "values": {"formation_energy_eV_per_atom": -0.228, "energy_above_hull_meV_per_atom": 78, "cohesive_energy_eV_per_atom": 3.2, "band_gap_eV": 0.0, "states_at_fermi_level_per_eV_per_atom": 0.31, "unenhanced_sommerfeld_coefficient_mJ_per_K2_per_mol_of_atoms": 0.73, "density_g_per_cm3": 4.64, "volume_Å3_per_atom": 22.25, "magnetic_order": "none", "formation_energy_with_spin_orbit_eV_per_atom": -0.22, "band_gap_with_spin_orbit_eV": 0.0, "states_at_fermi_level_with_spin_orbit_per_eV_per_atom": 0.31, "dimensions_of_bonding": 3, "is_polar": false, "nearest_neighbours_Å": {"Cu–S": 2.28, "Sb–S": 2.72}, "neighbours": {"Cu": "4 S at 2.28 Å [CuS₄ tetrahedron]", "Sb": "6 S at 2.72 Å [SbS₆ octahedron]", "S": "1 Cu at 2.28 Å and 3 Sb at 2.72 Å"}, "shortest_distances_of_other_pairs_Å": {"Sb–Sb": 3.8}, "lowest_mixture_of_other_formulas": [{"formula": "Sb2S3", "space_group": "Pnma", "share_of_atoms": 0.556, "formation_energy_eV_per_atom": -0.304, "structure_is_from": "the Materials Project"}, {"formula": "Cu9Sb4S12", "space_group": "R3", "share_of_atoms": 0.397, "formation_energy_eV_per_atom": -0.347, "structure_is_by_analogy": true}, {"formula": "S", "share_of_atoms": 0.048}], "energy_above_that_mixture_meV_per_atom": 78}, "notes_on_the_results": {"notes": ["Through its 4 S, Cu shares corners with 12 Sb. Through its 6 S, Sb shares edges with 6 Sb, and corners with 6 Cu.", "No lower state came from starting with parallel spins."]}, "run_times": {"relaxation_and_ground_state": ["The learned potential PET-MAD, first guess at the structure, which DFT may not use (14 atoms): 9 s on 4 vCPUs (Intel Xeon).", "r²SCAN single point, 5 runs (14 atoms): from 5 s (5×5×5 k-mesh, light settings) to 15 s (7×7×7 k-mesh) on 4 vCPUs (AMD EPYC), summing to 55 s.", "r²SCAN relaxation (14 atoms, 5×5×5 k-mesh, 5 steps): 7 s on 16 vCPUs (AMD EPYC).", "r²SCAN single point with band energies (14 atoms, 5×5×5 k-mesh, bands at 47 k-points): 10 s on 16 vCPUs (AMD EPYC).", "r²SCAN single point with density of states (14 atoms, 4×4×4 k-mesh, 8×8×8 k-mesh for the density of states): 16 s on 4 vCPUs (AMD EPYC).", "r²SCAN+SOC single point with density of states (14 atoms, 4×4×4 k-mesh, 8×8×8 k-mesh for the density of states): 11 s on 16 vCPUs (AMD EPYC).", "Together these used 13 vCPU-minutes."]}}